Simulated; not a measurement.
{"formula": "V4CoGaC2", "space_group": "P-6m2", "property": "relaxed structure and formation energy", "method": {"name": "r²SCAN", "program": "dft", "known_error": "On magnetic metals in our tests, it missed measured formation enthalpies by 0.08 eV per atom and volumes by 2% on average. Its competing phases and elements may have used any of our builds. Put on one zero, their energies agreed within 0.13 meV per atom in nine of ten, but about one magnetic run in fifty ended in another state."}, "notes": ["A learned potential took the relaxation's first steps, and DFT finished it. No distortion of lower symmetry was looked for, except any that an order of spins or orbitals brings, so the crystal may be unstable against one.", "The hull is built from a list of measured and predicted phases of these elements, in the same method. Most of those were relaxed by a learned potential and then loosely by DFT, which in a few left the potential's cell as it was.", "In our tests the cohesive energies of 22 transition metals missed by 0.4 eV per atom on average, and a compound carries its elements' errors in proportion.", "The states at the Fermi level are averaged over about 0.1 eV.", "A label such as V1 counts that element's sites, in the structure's order.", "Our list of phases has no other structure of this formula, so none was compared.", "r²SCAN puts the magnetic metals Cr, Fe and Co too low in energy beside many of their compounds, so one that has been made can seem unstable, most of all where that element is among its competing phases. In our tests, the formation energies of CoSb, Co₂P, Zr₂Co, HfCo₂, FeGe, FeSi and Cr₃Si lay about 0.1 to 0.2 eV per atom above measured ones, but those of Pt's alloys with Cr or Fe (CrPt₃, FePt, FePt₃ and Fe₃Pt) lay about as far below.", "A non-collinear magnetic order, of which none was calculated, may be lower.", "r²SCAN can give a metal moments that are too large, or that the real one lacks, and can choose the wrong order."], "caution": "Some of these results are doubtful; see the notes after them.", "structure": {"cell": {"a": 2.875, "c": 12.616}, "sites": [["V", "2g", 0, 0, 0.3329], ["V", "2h", "1/3", "2/3", 0.1536], ["Co", "1a", 0, 0, 0], ["Ga", "1d", "1/3", "2/3", 0.5], ["C", "2i", "2/3", "1/3", 0.2436]], "relaxed_in": "r²SCAN", "before_relaxation": {"source": "a calculated one from the Open Quantum Materials Database", "space_group": "P-6m2", "cell": {"a": 2.877, "c": 12.583}, "sites": [["V", "2g", 0, 0, 0.3309], ["V", "2h", "1/3", "2/3", 0.1508], ["Co", "1a", 0, 0, 0], ["Ga", "1d", "1/3", "2/3", 0.5], ["C", "2i", "2/3", "1/3", 0.2413]]}}, "values": {"formation_energy_eV_per_atom": -0.444, "energy_above_hull_meV_per_atom": 84, "cohesive_energy_eV_per_atom": 5.63, "band_gap_eV": 0.0, "states_at_fermi_level_per_eV_per_atom": 0.44, "unenhanced_sommerfeld_coefficient_mJ_per_K2_per_mol_of_atoms": 1.04, "density_g_per_cm3": 6.56, "volume_Å3_per_atom": 11.29, "magnetic_order": "antiferromagnetic", "kind_of_order_is_decided_in_this_method": true, "net_moment_μB_per_formula_unit": 0.0, "dimensions_of_bonding": 3, "is_polar": false, "nearest_neighbours_Å": {"V–C": 2.01, "V–Co": 2.55, "V–Ga": 2.68}, "neighbours": {"V1": "3 C at 2.01 Å, 3 Ga at 2.68 Å and 9 V (3 at 2.81 and 6 at 2.87 Å)", "V2": "3 C at 2.01 Å, 3 Co at 2.55 Å and 9 V (3 at 2.81 and 6 at 2.87 Å)", "Co": "6 V at 2.55 Å and 6 Co at 2.87 Å [anticuboctahedron]", "Ga": "6 V at 2.68 Å and 6 Ga at 2.87 Å [anticuboctahedron]", "C": "6 V at 2.01 Å [CV₆ octahedron]"}, "lowest_mixture_of_other_formulas": [{"formula": "V2C", "space_group": "Pnma", "share_of_atoms": 0.328, "formation_energy_eV_per_atom": -0.572, "structure_is_by_analogy": true}, {"formula": "V2GaC", "space_group": "P6_3/mmc", "share_of_atoms": 0.25, "formation_energy_eV_per_atom": -0.586, "structure_is_from": "the Materials Project"}, {"formula": "Co2VGa", "space_group": "Fm-3m", "share_of_atoms": 0.25, "formation_energy_eV_per_atom": -0.318, "structure_is_from": "the Materials Project"}, {"formula": "V6C5", "space_group": "P3_112", "share_of_atoms": 0.172, "formation_energy_eV_per_atom": -0.662, "structure_is_from": "the Materials Project"}], "energy_above_that_mixture_meV_per_atom": 84}, "notes_on_the_results": {"notes": ["Through its 3 C, each V shares edges with 3 V, and corners with 9 V (V–C–V 91 to 180°). That count leaves out Co and Ga.", "The formation energy is relative to bcc V, ferromagnetic fcc Co (lower in r²SCAN than its usual form), α-Ga and graphite.", "The V₂C in the mixture lies 9 meV per atom below a measured form, which is in space group Pbcn (COD 1533881).", "In its magnetic order, a distortion shifts atoms by up to 0.06 Å, which is averaged out in the structure that is given."]}, "run_times": {"relaxation_and_ground_state": ["The learned potential PET-OMat, first guess at the structure, which DFT may not use (8 atoms): 10 s on 4 vCPUs (AMD EPYC).", "r²SCAN single point, 10 runs (8 atoms): from 7 s (784 k-points, light settings) to 47 s (1,600 k-points, spin-polarised) on 4 vCPUs, summing to 2.9 min.", "r²SCAN single point, 10 runs (spin-polarised): from 10 s (16 atoms, 392 k-points, light settings) to 4.1 min (32 atoms, 192 k-points, light settings) on 16 vCPUs, summing to 8.9 min.", "r²SCAN relaxation, 3 runs (spin-polarised): from 12 s (8 atoms, 507 k-points, 6 steps) to 51 s (32 atoms, 108 k-points, 6 steps) on 16 vCPUs (AMD EPYC), summing to 90 s.", "r²SCAN single point with band energies (32 atoms, 400 k-points, bands at 132 k-points, spin-polarised): 3.5 min on 16 vCPUs (AMD EPYC).", "Together these used 3.9 vCPU-hours."]}}